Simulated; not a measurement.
{"formula": "C14H12CaN2O10", "space_group": "P-1", "property": "point defect", "of": {"defect": "H vacancy", "site": ["H", "2i", 0.0798, 0.8939, 0.4144]}, "method": {"name": "r²SCAN+rVV10 supercell at one k-point, searched from several starting structures in PBEsol, corrected for its size, and set against HSE06's band edges", "program": "VASP 6.6.1, with our DFT code for the band edges and the permittivity, and pydefect 0.10.1 for the correction"}, "notes": ["The remaining notes are on the crystal's structure and ground state.", "The gap in r²SCAN+rVV10 is typically 20 to 30% too narrow, by our tests."], "caution": "Some of these results are doubtful; see the notes after them.", "structure": {"cell": {"a": 7.627, "b": 10.001, "c": 10.998, "alpha": 82.48, "beta": 83.14, "gamma": 90.43}, "sites": [["Ca", "2i", 0.2419, 0.4767, 0.041], ["C", "2i", -0.0019, 0.198, 0.5816], ["C", "2i", 0.0255, 0.2455, 0.6913], ["C", "2i", 0.0691, 0.2671, 0.4678], ["C", "2i", 0.125, 0.3635, 0.6894], ["C", "2i", 0.1588, 0.406, 0.8109], ["C", "2i", 0.1688, 0.3845, 0.464], ["C", "2i", 0.1948, 0.4307, 0.5745], ["C", "2i", 0.384, 0.7201, 0.8977], ["C", "2i", 0.3824, 0.9763, 0.8407], ["C", "2i", 0.3982, 0.0428, 0.373], ["C", "2i", 0.4259, 0.0922, 0.7581], ["C", "2i", 0.4445, 0.8497, 0.819], ["C", "2i", 0.4434, 0.1575, 0.2893], ["C", "2i", 0.4641, 0.9179, 0.3501], ["O", "2i", 0.0321, 0.4485, 0.8775], ["O", "2i", 0.1017, 0.2681, 0.1413], ["O", "2i", 0.1776, 0.0874, 0.96], ["O", "2i", 0.2215, 0.6993, 0.9293], ["O", "2i", 0.2792, 0.6154, 0.6605], ["O", "2i", 0.3095, 0.3876, 0.8448], ["O", "2i", 0.3091, 0.9177, 0.0506], ["O", "2i", 0.3372, 0.5812, 0.2037], ["O", "2i", 0.3758, 0.6044, 0.4689], ["O", "2i", 0.4979, 0.6343, 0.9242], ["N", "2i", 0.2813, 0.9936, 0.9586], ["N", "2i", 0.2911, 0.5587, 0.5677], ["H", "2i", 0.0234, 0.7273, 0.8723], ["H", "2i", 0.0275, 0.8102, 0.2202], ["H", "2i", 0.0465, 0.2317, 0.3818], ["H", "2i", 0.0798, 0.8939, 0.4144], ["H", "2i", 0.1434, 0.1912, 0.1017], ["H", "2i", 0.2239, 0.4423, 0.3773], ["H", "2i", 0.2846, 0.6599, 0.2332], ["H", "2i", 0.313, 0.0515, 0.4577], ["H", "2i", 0.3793, 0.1886, 0.782], ["H", "2i", 0.3961, 0.2554, 0.3079], ["H", "2i", 0.4293, 0.8281, 0.4153], ["H", "2i", 0.4654, 0.5942, 0.1998]], "relaxed_in": "r²SCAN+rVV10", "starting_structure": "a measured one from the Crystallography Open Database"}, "values": {"stable_charges": null, "transition_levels": null, "formation_energy_with_fermi_level_at_valence_band_top_eV": null, "formation_energy_with_fermi_level_in_mid_gap_eV": null}, "ground_state": {"method": "r²SCAN+rVV10", "program": "our DFT code", "energy_above_hull_meV_per_atom": 357, "magnetic_order": "none"}, "notes_on_the_results": {"notes": ["Charges from +3 to −1 were calculated, in a supercell of 156 atoms whose images lie 12.5 Å apart. There, at one mean-value k-point, away from Γ, VASP relaxed ten defect structures with PBEsol, and then, with r²SCAN+rVV10, the best at each charge that the defect held. A relaxation stops, often at its first step in the second functional, once it is predicted to gain under 4 meV more in the first or 8 meV in the second, and that gain is counted. One that runs out of steps may have up to 50 meV left. The size correction (after Kumagai and Oba) uses a static permittivity of 3.7 to 5.7 by axis. Of two sites it is on the one that is lowest at a charge of +1, by 1.10 eV in PBEsol. Its other charges were started only there, and on another site its levels may differ. Of the twelve sites that H has, only three were calculated.", "The band edges are HSE06's, by our DFT code, 3.7 eV apart. Aligned by the mean electrostatic potential, HSE06's valence-band top lies 0.60 eV below r²SCAN+rVV10's, and its conduction-band bottom 0.46 eV above r²SCAN+rVV10's, whose gap is 2.68 eV with the supercell's settings. Unless it is said below, a deep level stays put while those edges move, so its depth changes by that edge's shift.", "The defect's levels aren't settled, since at a charge of +3 a run didn't finish or didn't settle.", "The study goes on without counting those runs of the defect, so none of the numbers below is settled. That leaves no calculated state at a charge of +3, though one there may be stable. It may lie far lower, so any formation energy below may be far too high, and any charge beyond those that were calculated is a guess. As the Fermi level rises through the gap, the defect's charge goes from +1 to 0. (+1/0) lies 0.14 eV above the valence-band top and 3.59 eV below the conduction-band bottom.", "At a charge of +1, its nearest C (at first 1.08 Å away) moves about 0.45 Å outwards. At a charge of 0, with one unpaired electron and 70% of the atoms' spin on one C, its nearest C (at first 1.08 Å away) moves about 0.05 Å outwards.", "Formation energy, not settled: 2.02 eV with the Fermi level in mid-gap (1.88 eV at the valence-band top and 2.02 eV at the conduction-band bottom), with a chemical potential, counted from the element at 0 K, of −0.57 eV for H, in equilibrium with elemental C, solid CaCO₃ from the Materials Project, solid CaCO₃·6H₂O from the Materials Project, solid NH₄HCO₃ from the Materials Project and solid CO₂ from the Materials Project. By these energies the crystal can't form from H₂, N₂ and O₂ at 1000 K and 1 bar (−0.71 eV for H, −1.03 eV for N and −1.10 eV for O), so, of the growths that its competing phases allow, the one that needs the least of those gases is taken, whether or not it is the best. These energies put the crystal 357 meV per atom above its competing phases of other formulas, so it is taken as level with them, which narrows the chemical potentials' range or fixes them.", "At a charge of +3 at least one starting structure didn't settle, or rearranged the whole cell, and is left out. It didn't settle on every site, so a lower one may have been missed. (+1/0) lies inside r²SCAN+rVV10's own valence band, and is in the gap only if it really stays put while that edge moves to HSE06's."], "on_the_method": {"known_error": "This sort of defect wasn't checked systematically, but donors' levels deeper than 0.1 eV were 0.4 eV from measured ones on average, and anion vacancies' 0.6 eV; formation energies were 0.5 eV off for Schottky and Frenkel pairs, nearly all in halides, and a like calculation of neutral oxygen vacancies was 0.8 eV off."}}, "run_times": {"this_property": ["Our DFT code, r²SCAN single point, 2 runs (78 atoms): 13 s (12 k-points) and 26 s (48 k-points) on 16 vCPUs (AMD EPYC).", "Our DFT code, r²SCAN single point with band energies, 3 runs (78 atoms): from 13 s (24 k-points, bands at 4 k-points) to 58 s (12 k-points, bands at 83 k-points) on 16 vCPUs (AMD EPYC), summing to 92 s.", "Our DFT code, HSE06 single point with band energies (78 atoms, 12 k-points, bands at 2 k-points): 5.1 min on 32 vCPUs (Intel Xeon).", "Our DFT code, r²SCAN DFPT Γ-point phonons, permittivity and Born charges with their ground state (78 atoms, 24 k-points, further k-points of its own for the field's response): 5.2 min on 16 vCPUs (AMD EPYC).", "pydefect, finite-size charge corrections, 7 runs: 2 to 3 s each on 4 vCPUs (AMD EPYC), summing to 16 s.", "Its runs, timed or not, include those on the perfect crystal, and any on an element, but not those behind its hull of competing phases."]}}